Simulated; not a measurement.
{"formula": "AgAlO2", "space_group": "P6_3/mmc", "property": "band gap", "method": {"name": "HSE06, without phonons or spin–orbit coupling, but for the values that name the coupling", "program": "dft", "known_error": "In our tests on 80 compounds of Cu or Ag, HSE06 missed the measured gap by 0.35 eV on average, and was usually too narrow."}, "notes": ["HSE06's band edges were sought on its k-mesh, at points where the ground state's bands lie at or near their edges, and where its own levels pointed to a narrower gap. So a place that symmetry doesn't fix is usually taken from those bands, and is only rough.", "Coordinates of k are in the reciprocal axes of the conventional cell."], "values": {"band_gap_eV": 2.84, "gap_type": "indirect", "valence_top_at": "near k = (0.4, 0.14, 0)", "conduction_bottom_at": "Γ", "least_direct_gap_eV": 4.09, "least_direct_gap_at": "near k = (0.44, 0, 0)", "band_gap_with_spin_orbit_eV": 2.83}, "measured": ["Measured on AgAlO2 (β, cristobalite type): band gap 2.83 eV.", "Measured on AgAlO2 (orthorhombic β, Pna21): band gap 2.95 eV.", "Measured on AgAlO2 (β, cristobalite type): band gap 2.95 eV."], "structure": {"cell": {"a": 2.88, "c": 12.26}, "sites": [["Ag", "2c", "1/3", "2/3", 0.25], ["Al", "2a", 0, 0, 0], ["O", "4f", "1/3", "2/3", 0.0779]], "relaxed_in": "r²SCAN", "starting_structure": "a measured one from the Crystallography Open Database"}, "ground_state": {"method": "r²SCAN", "program": "dft", "energy_above_hull_meV_per_atom": 0, "band_gap_eV": 1.9, "magnetic_order": "none"}, "notes_on_the_results": {"notes": ["The gap with spin–orbit coupling is HSE06's, less the 0.01 eV that the coupling takes from the gap in r²SCAN on this structure."]}, "run_times": {"this_property": ["HSE06 single point with band energies (8 atoms, 128 k-points, bands at 2 k-points): 14 s on 16 vCPUs (AMD EPYC).", "r²SCAN+SOC single point with band energies (8 atoms, 128 k-points, with a search for the band edges): 26 s on 16 vCPUs (AMD EPYC).", "Together these used 11 vCPU-minutes.", "Of these, the runs added for a study of the band edges with spin–orbit coupling used 6.9 vCPU-minutes."]}}